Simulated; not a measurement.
{"formula": "YF3", "space_group": "P-3c1", "property": "shifts of the vibrations at Γ with pressure", "method": {"name": "harmonic modes at Γ, from force constants by perturbation theory in r²SCAN, in cells with 2% less and more volume, with the shape and atoms relaxed", "program": "The DFT code, with our own scripts for the modes and their slopes", "known_error": "In our tests on 14 insulators without moments, half of 62 measured slopes, all under 10 cm⁻¹ per GPa, were met within 0.4, and nine in ten within 1.1."}, "notes": ["A Grüneisen parameter is −d ln ν/d ln V, and a slope is that times the frequency over the bulk modulus, both at zero pressure and 0 K.", "Under 50 cm⁻¹ neither a Grüneisen parameter nor a slope counts as a value, since a small error in the forces can change them much.", "In our tests, two codes' Grüneisen parameters differed by up to 0.15 for lines above 170 cm⁻¹, and mostly by up to 0.4 for those from 90 to 150, and none under 90 was compared. For a line near 90 cm⁻¹ that pressure softens fast, they were −5.9 and −4.4.", "Polar modes are taken at their transverse frequencies.", "The remaining notes are on the crystal's structure and ground state.", "A real form can lie above another if it is made at high pressure or temperature. DFT can also misrank two forms, as r²SCAN puts rutile above anatase, and hcp Co above bcc.", "The gap of a halide in r²SCAN is typically 25 to 35% too narrow, by our tests."], "caution": "Some of these results are doubtful; see the notes after them.", "values": {"highest_mode_slope_cm-1_per_GPa": 5.0, "highest_mode_gruneisen_parameter": 1.41, "least_gruneisen_parameter_of_modes_from_50_cm-1": -2.9, "modes": [{"frequency_cm-1": 25, "symmetry": "A2g", "allowed_in": "neither Raman nor infrared", "gruneisen_parameter": null, "slope_cm-1_per_GPa": null, "kinetic_energy_and_motion": "F 90%"}, {"frequency_cm-1": 54, "symmetry": "A2u", "allowed_in": "infrared", "gruneisen_parameter": -2.9, "slope_cm-1_per_GPa": -1.1, "kinetic_energy_and_motion": "F 91%"}, {"frequency_cm-1": 91, "symmetry": "A1u", "allowed_in": "neither Raman nor infrared", "gruneisen_parameter": 3.0, "slope_cm-1_per_GPa": 2.0, "kinetic_energy_and_motion": "F 83%, Y 17%"}, {"frequency_cm-1": 99, "symmetry": "Eg", "allowed_in": "Raman", "gruneisen_parameter": 2.7, "slope_cm-1_per_GPa": 1.9, "kinetic_energy_and_motion": "Y 86%"}, {"frequency_cm-1": 136, "symmetry": "Eu", "allowed_in": "infrared", "gruneisen_parameter": 1.1, "slope_cm-1_per_GPa": 1.1, "kinetic_energy_and_motion": "Y 65%, F 35%"}, {"frequency_cm-1": 143, "symmetry": "Eg", "allowed_in": "Raman", "gruneisen_parameter": 1.6, "slope_cm-1_per_GPa": 1.6, "kinetic_energy_and_motion": "Y 72%, F 28%"}, {"frequency_cm-1": 155, "symmetry": "A1g", "allowed_in": "Raman", "gruneisen_parameter": 2.1, "slope_cm-1_per_GPa": 2.4, "kinetic_energy_and_motion": "Y 55%, F 45%"}, {"frequency_cm-1": 158, "symmetry": "Eg", "allowed_in": "Raman", "gruneisen_parameter": 3.3, "slope_cm-1_per_GPa": 3.8, "kinetic_energy_and_motion": "F 79%, Y 21%"}, {"frequency_cm-1": 168, "symmetry": "Eu", "allowed_in": "infrared", "gruneisen_parameter": 1.4, "slope_cm-1_per_GPa": 1.7, "kinetic_energy_and_motion": "Y 55%, F 45%"}, {"frequency_cm-1": 172, "symmetry": "A2g", "allowed_in": "neither Raman nor infrared", "gruneisen_parameter": 0.59, "slope_cm-1_per_GPa": 0.7, "kinetic_energy_and_motion": "F 82%, Y 18%"}, {"frequency_cm-1": 188, "symmetry": "Eu", "allowed_in": "infrared", "gruneisen_parameter": 2.42, "slope_cm-1_per_GPa": 3.3, "kinetic_energy_and_motion": "Y 51%, F 49%"}, {"frequency_cm-1": 199, "symmetry": "Eg", "allowed_in": "Raman", "gruneisen_parameter": 1.0, "slope_cm-1_per_GPa": 1.5, "kinetic_energy_and_motion": "Y 75%, F 25%"}, {"frequency_cm-1": 203, "symmetry": "A2u", "allowed_in": "infrared", "gruneisen_parameter": 1.85, "slope_cm-1_per_GPa": 2.7, "kinetic_energy_and_motion": "F 64%, Y 36%"}, {"frequency_cm-1": 203, "symmetry": "A1u", "allowed_in": "neither Raman nor infrared", "gruneisen_parameter": 1.25, "slope_cm-1_per_GPa": 1.9, "kinetic_energy_and_motion": "Y 80%, F 20%"}, {"frequency_cm-1": 212, "symmetry": "Eu", "allowed_in": "infrared", "gruneisen_parameter": 3.33, "slope_cm-1_per_GPa": 5.2, "kinetic_energy_and_motion": "F 91%; stretches Y–F"}, {"frequency_cm-1": 224, "symmetry": "A2g", "allowed_in": "neither Raman nor infrared", "gruneisen_parameter": 1.75, "slope_cm-1_per_GPa": 2.9, "kinetic_energy_and_motion": "Y 63%, F 37%"}, {"frequency_cm-1": 224, "symmetry": "Eg", "allowed_in": "Raman", "gruneisen_parameter": 2.3, "slope_cm-1_per_GPa": 3.8, "kinetic_energy_and_motion": "F 76%, Y 24%; stretches Y–F"}, {"frequency_cm-1": 228, "symmetry": "Eu", "allowed_in": "infrared", "gruneisen_parameter": 1.69, "slope_cm-1_per_GPa": 2.8, "kinetic_energy_and_motion": "F 74%, Y 26%"}, {"frequency_cm-1": 234, "symmetry": "A2u", "allowed_in": "infrared", "gruneisen_parameter": 1.65, "slope_cm-1_per_GPa": 2.8, "kinetic_energy_and_motion": "F 51%, Y 49%"}, {"frequency_cm-1": 246, "symmetry": "A2g", "allowed_in": "neither Raman nor infrared", "gruneisen_parameter": 1.73, "slope_cm-1_per_GPa": 3.1, "kinetic_energy_and_motion": "Y 60%, F 40%"}, {"frequency_cm-1": 250, "symmetry": "A1g", "allowed_in": "Raman", "gruneisen_parameter": 1.9, "slope_cm-1_per_GPa": 3.5, "kinetic_energy_and_motion": "F 61%, Y 39%"}, {"frequency_cm-1": 253, "symmetry": "Eg", "allowed_in": "Raman", "gruneisen_parameter": 1.95, "slope_cm-1_per_GPa": 3.6, "kinetic_energy_and_motion": "F 97%"}, {"frequency_cm-1": 271, "symmetry": "A1u", "allowed_in": "neither Raman nor infrared", "gruneisen_parameter": 1.6, "slope_cm-1_per_GPa": 3.2, "kinetic_energy_and_motion": "F 98%"}, {"frequency_cm-1": 272, "symmetry": "Eu", "allowed_in": "infrared", "gruneisen_parameter": 2.61, "slope_cm-1_per_GPa": 5.2, "kinetic_energy_and_motion": "F 82%, Y 18%; stretches Y–F"}, {"frequency_cm-1": 274, "symmetry": "A2u", "allowed_in": "infrared", "gruneisen_parameter": 1.3, "slope_cm-1_per_GPa": 2.6, "kinetic_energy_and_motion": "F 75%, Y 25%"}, {"frequency_cm-1": 276, "symmetry": "A1g", "allowed_in": "Raman", "gruneisen_parameter": 0.95, "slope_cm-1_per_GPa": 1.9, "kinetic_energy_and_motion": "F 99%"}, {"frequency_cm-1": 298, "symmetry": "Eu", "allowed_in": "infrared", "gruneisen_parameter": 2.2, "slope_cm-1_per_GPa": 4.8, "kinetic_energy_and_motion": "F 91%; stretches Y–F"}, {"frequency_cm-1": 326, "symmetry": "Eg", "allowed_in": "Raman", "gruneisen_parameter": 2.47, "slope_cm-1_per_GPa": 5.9, "kinetic_energy_and_motion": "F 96%; stretches Y–F"}, {"frequency_cm-1": 333, "symmetry": "A2g", "allowed_in": "neither Raman nor infrared", "gruneisen_parameter": 0.97, "slope_cm-1_per_GPa": 2.4, "kinetic_energy_and_motion": "F 68%, Y 32%"}, {"frequency_cm-1": 343, "symmetry": "Eg", "allowed_in": "Raman", "gruneisen_parameter": 2.05, "slope_cm-1_per_GPa": 5.2, "kinetic_energy_and_motion": "F 91%; stretches Y–F"}, {"frequency_cm-1": 343, "symmetry": "A2u", "allowed_in": "infrared", "gruneisen_parameter": 1.07, "slope_cm-1_per_GPa": 2.7, "kinetic_energy_and_motion": "F 88%"}, {"frequency_cm-1": 345, "symmetry": "Eu", "allowed_in": "infrared", "gruneisen_parameter": 2.19, "slope_cm-1_per_GPa": 5.5, "kinetic_energy_and_motion": "F 98%; stretches Y–F"}, {"frequency_cm-1": 349, "symmetry": "Eg", "allowed_in": "Raman", "gruneisen_parameter": 1.49, "slope_cm-1_per_GPa": 3.8, "kinetic_energy_and_motion": "F 95%"}, {"frequency_cm-1": 354, "symmetry": "A1g", "allowed_in": "Raman", "gruneisen_parameter": 1.12, "slope_cm-1_per_GPa": 2.9, "kinetic_energy_and_motion": "F 95%"}, {"frequency_cm-1": 360, "symmetry": "A2g", "allowed_in": "neither Raman nor infrared", "gruneisen_parameter": 1.2, "slope_cm-1_per_GPa": 3.2, "kinetic_energy_and_motion": "F 94%; stretches Y–F"}, {"frequency_cm-1": 371, "symmetry": "A2u", "allowed_in": "infrared", "gruneisen_parameter": 1.22, "slope_cm-1_per_GPa": 3.3, "kinetic_energy_and_motion": "F 92%"}, {"frequency_cm-1": 385, "symmetry": "Eu", "allowed_in": "infrared", "gruneisen_parameter": 1.9, "slope_cm-1_per_GPa": 5.3, "kinetic_energy_and_motion": "F 97%; stretches Y–F"}, {"frequency_cm-1": 391, "symmetry": "A2g", "allowed_in": "neither Raman nor infrared", "gruneisen_parameter": 1.15, "slope_cm-1_per_GPa": 3.3, "kinetic_energy_and_motion": "F 90%"}, {"frequency_cm-1": 398, "symmetry": "A1u", "allowed_in": "neither Raman nor infrared", "gruneisen_parameter": 1.05, "slope_cm-1_per_GPa": 3.0, "kinetic_energy_and_motion": "F 100%"}, {"frequency_cm-1": 411, "symmetry": "Eg", "allowed_in": "Raman", "gruneisen_parameter": 1.54, "slope_cm-1_per_GPa": 4.6, "kinetic_energy_and_motion": "F 100%; stretches Y–F"}, {"frequency_cm-1": 412, "symmetry": "Eu", "allowed_in": "infrared", "gruneisen_parameter": 1.55, "slope_cm-1_per_GPa": 4.7, "kinetic_energy_and_motion": "F 98%; stretches Y–F"}, {"frequency_cm-1": 420, "symmetry": "Eg", "allowed_in": "Raman", "gruneisen_parameter": 1.72, "slope_cm-1_per_GPa": 5.3, "kinetic_energy_and_motion": "F 99%; stretches Y–F"}, {"frequency_cm-1": 438, "symmetry": "A1g", "allowed_in": "Raman", "gruneisen_parameter": 1.68, "slope_cm-1_per_GPa": 5.4, "kinetic_energy_and_motion": "F 100%; stretches Y–F"}, {"frequency_cm-1": 464, "symmetry": "A1u", "allowed_in": "neither Raman nor infrared", "gruneisen_parameter": 1.4, "slope_cm-1_per_GPa": 4.8, "kinetic_energy_and_motion": "F 100%; stretches Y–F"}, {"frequency_cm-1": 470, "symmetry": "Eu", "allowed_in": "infrared", "gruneisen_parameter": 1.36, "slope_cm-1_per_GPa": 4.7, "kinetic_energy_and_motion": "F 99%; stretches Y–F"}, {"frequency_cm-1": 486, "symmetry": "Eg", "allowed_in": "Raman", "gruneisen_parameter": 1.41, "slope_cm-1_per_GPa": 5.0, "kinetic_energy_and_motion": "F 99%; stretches Y–F"}], "bulk_modulus_GPa": 137, "percent_change_of_axes_for_1_percent_of_volume": {"a": 0.35, "c": 0.3}}, "structure": {"cell": {"a": 6.765, "c": 6.95}, "sites": [["Y", "6f", 0.3458, 0, 0.25], ["F", "2a", 0, 0, 0.25], ["F", "4d", "1/3", "2/3", 0.1822], ["F", "12g", 0.0675, 0.3742, 0.9211]], "relaxed_in": "r²SCAN", "starting_structure": "a calculated one from the Materials Project"}, "ground_state": {"method": "r²SCAN", "program": "dft", "energy_above_hull_meV_per_atom": 27, "magnetic_order": "none"}, "notes_on_the_results": {"notes": ["The line at 25 cm⁻¹ would turn imaginary within the range of volume, so its slope holds only close to the relaxed crystal.", "A separate calculation of its harmonic spectrum, by frozen waves, found no imaginary mode at its own wavevectors.", "The remaining notes are on the crystal's structure and ground state.", "The crystal lies 27 meV per atom above another structure of this formula, a measured one (COD 4124705) in space group Pnma."]}, "run_times": {"this_property": ["r²SCAN relaxation in a fixed cell, 5 runs (24 atoms, 144 k-points): from 7 s (2 steps) to 17 s (4 steps) on 16 vCPUs (AMD EPYC), summing to 53 s.", "r²SCAN DFPT Γ-point phonons with their ground state, 3 runs (24 atoms, 48 k-points): 41 to 43 s each on 16 vCPUs (AMD EPYC), summing to 2.1 min.", "Together these used 48 vCPU-minutes."]}}